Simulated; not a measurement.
{"formula": "Cd2ZnS3", "space_group": "Imm2", "property": "infrared spectrum", "method": {"name": "r²SCAN, from the harmonic vibrations at Γ and the Born charges", "program": "dft", "known_error": "In our tests of r²SCAN on 200 measured infrared and Raman lines of 41 crystals, half of the frequencies were within 1.6% and nine in ten within 7%, soft ones worst, but no intensity was compared with a measurement."}, "notes": ["By symmetry, the optical modes are 2A2, seen in Raman spectra alone; and 5A1 + 3B1 + 5B2, seen in both Raman and infrared spectra.", "Only a few kinds of bond are examined in naming a mode's motion, so it may also stretch others.", "The lines are at their harmonic, transverse frequencies. Stability away from Γ wasn't calculated. Intensities are areas, averaged over directions and for a mole of the formula as it's written. A relative one has the largest as 100, and is null where symmetry forbids the line. Brackets give the direction of the field that is absorbed. Only the main shares of the kinetic energy are given.", "The remaining notes are on the crystal's structure and ground state.", "The gap in r²SCAN is typically 20 to 30% too narrow, by our tests."], "caution": "Some of these results are doubtful; see the notes after them.", "structure": {"cell": {"a": 4.013, "b": 12.119, "c": 5.743}, "sites": [["Cd", "4d", 0, 0.3368, 0], ["Zn", "2a", 0, 0, 0.0013], ["S", "2b", 0, 0.5, 0.7219], ["S", "4d", 0, 0.1578, 0.7689]], "relaxed_in": "r²SCAN", "starting_structure": "a calculated one from the Alexandria database"}, "values": {"infrared_active_lines": 13, "strongest_line_cm-1": 235, "its_intensity_km_per_mol": 555, "total_intensity_km_per_mol": 1686, "highest_polar_longitudinal_frequency_cm-1": 325, "lines": [{"frequency_cm-1": 52, "symmetry": "A2", "relative_intensity": null, "raman_active": true, "kinetic_energy": "Cd 87%"}, {"frequency_cm-1": 71, "symmetry": "B1 (∥ a)", "relative_intensity": 0, "raman_active": true, "kinetic_energy": "Zn 59%, Cd 24%, S 17%"}, {"frequency_cm-1": 83, "symmetry": "A1 (∥ c)", "relative_intensity": 0, "raman_active": true, "kinetic_energy": "Cd 80%"}, {"frequency_cm-1": 91, "symmetry": "B2 (∥ b)", "relative_intensity": 0, "raman_active": true, "kinetic_energy": "Cd 68%, Zn 22%"}, {"frequency_cm-1": 151, "symmetry": "B2 (∥ b)", "relative_intensity": 2, "raman_active": true, "kinetic_energy": "Cd 57%, Zn 37%"}, {"frequency_cm-1": 157, "symmetry": "A1 (∥ c)", "relative_intensity": 0, "raman_active": true, "kinetic_energy": "Zn 52%, Cd 43%"}, {"frequency_cm-1": 235, "symmetry": "B1 (∥ a)", "relative_intensity": 100, "raman_active": true, "kinetic_energy": "S 74%"}, {"frequency_cm-1": 244, "symmetry": "A1 (∥ c)", "relative_intensity": 98, "raman_active": true, "kinetic_energy": "S 74%"}, {"frequency_cm-1": 245, "symmetry": "B2 (∥ b)", "relative_intensity": 95, "raman_active": true, "kinetic_energy": "S 73%, Zn 15%"}, {"frequency_cm-1": 262, "symmetry": "A2", "relative_intensity": null, "raman_active": true, "kinetic_energy": "S 87%"}, {"frequency_cm-1": 268, "symmetry": "B1 (∥ a)", "relative_intensity": 0, "raman_active": true, "kinetic_energy": "S 84%", "motion": "stretches Zn–S"}, {"frequency_cm-1": 273, "symmetry": "B2 (∥ b)", "relative_intensity": 0, "raman_active": true, "kinetic_energy": "S 98%"}, {"frequency_cm-1": 296, "symmetry": "A1 (∥ c)", "relative_intensity": 0, "raman_active": true, "kinetic_energy": "S 95%"}, {"frequency_cm-1": 310, "symmetry": "A1 (∥ c)", "relative_intensity": 2, "raman_active": true, "kinetic_energy": "S 93%", "motion": "stretches Zn–S"}, {"frequency_cm-1": 313, "symmetry": "B2 (∥ b)", "relative_intensity": 5, "raman_active": true, "kinetic_energy": "S 89%", "motion": "stretches Zn–S"}]}, "ground_state": {"method": "r²SCAN", "program": "dft", "energy_above_hull_meV_per_atom": 12, "magnetic_order": "none"}, "notes_on_the_results": {"notes": ["The second strongest line, at 244 cm⁻¹, is 98% as strong as the strongest, so a small error could make them change places.", "The Born charges, as means over directions and each element's atoms, are 2.17 for Cd, 2.07 for Zn and −2.14 for S."]}, "run_times": {"this_property": ["r²SCAN DFPT Γ-point phonons, permittivity and Born charges with their ground state (6 atoms, 120 k-points, 540-point k-mesh for the density and further k-points of its own for the field's response): 2.2 min on 4 vCPUs (Intel Xeon 6975P-C)."]}}